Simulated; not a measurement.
{"step": "CH3C(O)CHC(CH2)O* → CH3CCHC(CH2)O* + O*", "face": "NiSi₂(111)", "about": "Part of a network of reactions for the thermal atomic layer deposition of NiSi2 on itself. The slab was cut from the crystal at rev-vdW-DF2's lattice (a = 5.437 Å), and is 10.9 Å thick, with its lowest 50% of atoms held and Si outermost. In rev-vdW-DF2 it had the lowest surface energy of 18 endings of 9 low-index faces that aren't polar, each in its smallest cell, at chemical potentials midway between those of the film's equilibria with its two neighbouring solids. In rev-vdW-DF2's tests of this slab with Cl, CO and an adatom, a finer k-mesh than the energies' moved an energy of adsorption by up to 0.02 eV (2.5%), a wider cell (where the site was the same) by 0.009 eV (1.1%), and more held layers by 0.01 eV (1.2%), where the percentages are of those energies' mean size.", "method": "Plane-wave PAW DFT in our DFT code. rev-vdW-DF2 made the structures and vibrations, from starts that learned potentials proposed, and r²SCAN+rVV10, optB88-vdW and RPBE are single points on those structures. optB88-vdW is close kin to rev-vdW-DF2, so their agreement shows little, and RPBE has no dispersion, so it binds large fragments too weakly. A star marks what is adsorbed. Each fragment is alone in its cell on a clean face, where a film that grows is crowded and rough. Energies are electronic, with no zero-point energy unless they say so. The slab is Ni36Si72, with its lowest 54 atoms held, in a cell of 1.15 nm² by 27.5 Å, with a dipole correction. Its k-mesh is 2×2 shifted for structures and 3×3 shifted for energies, which are extrapolated from a Gaussian smearing of 0.2 eV. Each energy had a search for lower electronic states. rev-vdW-DF2's also tested for a magnet, and the other methods have spin only where it found one. Wavenumbers are with the slab held still, so by the reduced mass the stretch of a bond to one of its atoms is too low, by up to about half where that atom is much the lighter. Reactants and products are each at their lowest found, and apart, from runs that aren't among those timed here. Atoms count as bonded within 1.22 times the sum of their covalent radii plus 0.1 Å, and hollows of different stacking aren't told apart.", "search": "The learned potential PET-MAD began 18 scans and 40 guesses with the bonds half made, and refined the lowest, which it also tried at 24 other places. Another learned potential climbed from 32 copies of the lowest tops. DFT tried 1 of the lowest paths, and a lower one may exist. Moves between sites and conformers are taken to be faster than the step. One calculator jumped between all these structures, which is the likely cause of any warning on its trajectory's energy.", "known_errors": ["Against 15 barriers of small molecules on Ru, Rh, Ir and NiAl, derived from measurements (three are those of functionals that match molecular beams, one of them RPBE), the mean absolute error was 0.41 eV (46% of the mean size) in rev-vdW-DF2, 0.50 (55%) in r²SCAN+rVV10, 0.35 (39%) in optB88-vdW and 0.16 (18%) in RPBE. On average rev-vdW-DF2 put the 7 from the gas 0.56 eV (77%) too low, the 5 splittings on the surface 0.29 eV (31%) too low and the 3 recombinations 0.28 eV (22%) too high. In rev-vdW-DF2, 29 differences between them of over 0.2 eV (0.87 on average) were 58% off, and 86% had the right sign. So rev-vdW-DF2 missed our pass mark (0.2 eV and 25%, with differences under 50% off and 85% right in sign). RPBE met it. Trends between faces are barely tested. No measured case had a halogen, a precursor or a large ligand, or was on Mo or a silicide.", "A random 162 steps were searched again on PET-MAD alone, about three times as hard and from another seed. In rev-vdW-DF2 its top was over 0.1 eV lower (about 14% of a typical barrier) in 24, and that much higher in 11. Only 10 of the lower ones were converged saddles that lead to the products, and those were at most 0.5 eV lower.", "As a test of the program alone, VASP made r²SCAN+rVV10 single points on the same structures for 1099 steps of smaller fragments without spin. Its barriers differed from our DFT code's by a mean 0.004 eV (0.6% of their mean size), and by at most 0.03."], "outcome": "The top is a saddle that was converged on DFT's forces, with a negative curvature along its mode. DFT relaxations from its two sides gave the structures before and after it. Those could stop at 0.05 eV/Å, so either may be a shelf and no true minimum.", "top_above_the_reactants_eV": {"rev-vdW-DF2": 0.95, "r²SCAN+rVV10": 0.95, "optB88-vdW": 0.98, "RPBE": 1.3, "range": "0.35 eV, 33% of their mean size (0.03 eV without RPBE)"}, "reaction_energy_eV": {"rev-vdW-DF2": -0.01, "r²SCAN+rVV10": -0.12, "optB88-vdW": 0.03, "RPBE": 0.11, "range": "0.23 eV, of values near zero (0.15 eV without RPBE)", "signs": "differ, but only by RPBE's"}, "rates": {"about": "By transition-state theory, at kT/h over the highest in free energy of the top and the two sides, with no tunnelling, diffusion or count of equivalent paths. Where two fragments meet, a constant is per site, and is to be multiplied by both coverages. The adsorbate's atoms vibrate harmonically on a rigid slab, with imaginary modes and those under 50 cm⁻¹ raised to that, which understates the entropy of what is loosely bound.", "°C": [200, 300, 400], "forward": {"rev-vdW-DF2_zero_point_change_to_the_top_eV": -0.09, "rev-vdW-DF2_prefactor_over_the_top_at_300_°C_per_s": "5.8e+11", "log10_rate_constant_per_s": {"rev-vdW-DF2": [2.6, 4.2, 5.3], "r²SCAN+rVV10": [2.6, 4.2, 5.4], "optB88-vdW": [2.3, 3.9, 5.1], "RPBE": [-1.2, 1.1, 2.7], "range": [3.8, 3.1, 2.7], "range_without_RPBE": [0.3, 0.3, 0.3]}}, "backward": {"rev-vdW-DF2_zero_point_change_to_the_top_eV": -0.01, "rev-vdW-DF2_prefactor_over_the_top_at_300_°C_per_s": "9.7e+11", "log10_rate_constant_per_s": {"rev-vdW-DF2": [1.9, 3.7, 4.9], "r²SCAN+rVV10": [0.8, 2.7, 4.1], "optB88-vdW": [2.0, 3.8, 5.0], "RPBE": [-0.6, 1.6, 3.2], "range": [2.6, 2.2, 1.8], "range_without_RPBE": [1.2, 1.1, 0.9]}}}, "in_rev-vdW-DF2": {"apart": {"CH3C(O)CHC(CH2)O*": "O to 1 Si (×2)", "CH3CCHC(CH2)O*": "C to 1 Si (×2); C to 1 Ni and 1 Si; O to 1 Si", "O*": "O to 1 Si"}, "along_the_path": {"before": {"eV_against_the_top_on_the_structures_mesh": -0.62, "parting_C8–O13_Å": 1.45, "bonded": "C to 1 Si (×2); O to 1 Si (×2)"}, "top": {"eV_against_the_top_on_the_structures_mesh": 0.0, "parting_C8–O13_Å": 2.03, "bonded": "C to 1 Si (×2); O to 1 Si (×2)"}, "after": {"eV_against_the_top_on_the_structures_mesh": -0.62, "parting_C8–O13_Å": 3.04, "bonded": "C to 1 Si (×2); O to 1 Si; O to 1 Ni and 1 Si"}}, "at_the_top": {"bonds_to_the_slab_Å": {"C1–Si(s)": [2.02], "O5–Si(s)": [1.7], "C8–Si(s)": [1.93], "O13–Si(s)": [1.65]}, "own_bonds_Å": {"C1–C4": 1.47, "C4–O5": 1.36, "C4–C6": 1.38, "C6–C8": 1.43, "C8–C9": 1.5}, "bader_charge_e": -2.78, "bader_charges_e": {"C1": -0.5, "C4": 0.56, "O5": -1.33, "C6": -0.05, "C8": -0.44, "C9": 0.03, "O13": -1.25}, "work_function_eV": {"clean": 4.74, "with_it": 4.29}, "largest_move_of_a_slab_atom_Å": 0.22, "wavenumbers_cm-1": "315i 122 140 164 175 181 215 248 278 328 374 397 421 534 574 624 646 701 763 860 946 963 1023 1047 1064 1153 1210 1294 1337 1390 1397 1415 1488 2918 2963 2978 3009 3012 3033", "structure_Å": "C1 0.00 0.00 1.99; H2 -0.99 -0.42 2.21; H3 0.77 -0.44 2.64; C4 0.07 1.47 1.97; O5 -1.03 2.15 1.54; C6 1.22 2.14 2.33; H7 1.83 1.64 3.09; C8 1.89 3.26 1.74; C9 2.80 4.04 2.64; H10 3.26 4.90 2.12; H11 3.64 3.40 2.97; H12 2.26 4.40 3.52; O13 0.56 4.69 1.21; Si(s) 0.45 -0.57 0.11; Si(s) -1.42 2.58 -0.06; Si(s) 2.44 2.75 -0.04; Si(s) 0.57 5.97 0.15"}}, "run_times": ["a search for a fragment's poses with the learned potential PET-MAD (121 atoms): 2,283 s on 16 vCPUs (Intel Xeon).", "a search for a step's saddles with the learned potential PET-MAD (121 atoms): 2,829 s on 16 vCPUs (AMD EPYC).", "rev-vdW-DF2 search for a saddle and its ends in our DFT code, with the learned potential PET-MAD choosing the steps (121 atoms): 348 s on 16 vCPUs (AMD EPYC).", "rev-vdW-DF2 relaxation of a slab in our DFT code (108 atoms): 33 s on 16 vCPUs (AMD EPYC).", "rev-vdW-DF2 single point on a slab in our DFT code, with a search for lower electronic states, 3 runs (108 to 121 atoms): 26 to 363 s each on 16 vCPUs (AMD EPYC).", "r²SCAN+rVV10 single point on a slab in our DFT code, with a search for lower electronic states, 2 runs (108 to 121 atoms): 128 to 219 s each on 16 vCPUs (AMD EPYC).", "optB88-vdW single point on a slab in our DFT code, with a search for lower electronic states, 2 runs (108 to 121 atoms): 47 to 179 s each on 16 vCPUs (AMD EPYC, Intel Xeon).", "RPBE single point on a slab in our DFT code, with a search for lower electronic states, 2 runs (108 to 121 atoms): 39 to 45 s each on 16 vCPUs (AMD EPYC).", "searches for saddles and their ends with a learned potential, and not DFT (121 atoms): 7 s on one shared H100.", "rev-vdW-DF2 force constants of an adsorbate by finite differences in our DFT code, 3 runs (121 atoms): 445 to 1,104 s each on 16 vCPUs (AMD EPYC, Intel Xeon)."]}